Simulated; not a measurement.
{"formula": "Ta3Al2C", "space_group": "P4_132", "property": "core-level shift in X-ray photoemission", "of": {"line": "C 1s", "reference": "graphite, in space group 194"}, "method": {"name": "r²SCAN without spin–orbit coupling, with a core electron lifted to the Fermi level on one atom in a supercell of 48 atoms, and the valence electrons relaxed (ΔSCF). Our own script subtracts the reference crystal's result", "program": "VASP 6.6.1", "known_error": "In our tests on 43 lines of metals it missed the measured shifts by 0.3 eV on average, and Pd's and Pt's in intermetallics were about 0.6 too high."}, "notes": ["A positive shift is a higher binding energy than the reference's. The initial-state part is from the level's depth in the ground state, and the screening part is positive where the hole is screened less well than in the reference. Satellites, vibrations and surfaces are left out.", "The level's depth is from the crystal's own cell, and the screening part from two runs of the supercell with the same settings, with the hole and without. There the hole's atom is a species of its own, and the others may have softer PAW files.", "The reference was calculated at its measured structure."], "structure": {"cell": {"a": 7.059}, "sites": [["Ta", "12d", 0.125, 0.2049, 0.4549], ["Al", "8c", 0.0704, 0.0704, 0.0704], ["C", "4a", 0.375, 0.375, 0.375]], "relaxed_in": "r²SCAN", "starting_structure": "a calculated one from the Materials Project"}, "values": {"binding_energy_from_the_fermi_level_eV": 282.5, "binding_energy_shift_eV": -1.9, "initial_state_part_eV": -0.7, "screening_part_eV": -1.19, "counted_from": "the Fermi level", "reference_counted_from": "the Fermi level"}, "ground_state": {"method": "r²SCAN", "program": "our DFT code", "energy_above_hull_meV_per_atom": 0, "magnetic_order": "none"}, "run_times": {"this_property": ["VASP, r²SCAN ground state with its core levels, 2 runs: 23 s (4 atoms, 7,290 k-points) and 72 s (24 atoms, 256 k-points) on 16 vCPUs (AMD EPYC).", "VASP, r²SCAN ΔSCF core-level binding energy from a ground state and a core-hole run, 2 runs: 6.3 min (96 atoms, 48 k-points) and 11 min (48 atoms, 4×4×4 k-mesh) on 16 vCPUs (AMD EPYC).", "Together these used 5.0 vCPU-hours.", "Its runs, timed or not, include those on its reference."]}}